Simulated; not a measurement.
{"formula": "PuNi2", "space_group": "Fd-3m", "property": "orbital make-up of the electronic states", "method": {"name": "r²SCAN, with Löwdin's projections of the states", "program": "our DFT code", "known_error": "In our tests on 61 crystals, our DFT code and VASP agreed within 0.05 eV on a centre and 1 point on a share nine times in ten, but another choice of orbitals often changes a share by 10 to 60% of itself, and typically moves a centre by 0.1 eV, or by 0.3 for an early metal's d and 0.7 for a metal's p."}, "notes": ["Our DFT code projects the states on free atoms' orbitals, made orthogonal by Löwdin's method, and our own script averages over energy, so counts and shares are approximate.", "A shell's centre is the mean energy of the middle 80% of its filled states, over all its element's atoms, and its marks are the means around their 10% and 90% points. Its count includes its share of the bonds, so a formally empty shell has one too.", "Energies are from the Fermi level, and states are counted down to −12 eV, or −17 for Pu 6d. A shell may have gaps between its marks, so its centre is a mean and needn't be a level. Weight in a distant band can pull a mark far out, and the centre too.", "In reality the 5f states of Pu are much changed by spin–orbit coupling and by correlation, which are left out, so their figures are only a rough guide.", "Densities of states are of both spins, and are converged to about 5%, except beside narrow peaks and in dips. Those at the Fermi level are averaged over about 0.1 eV, so beside a steep edge they take in its tail.", "The rest of the states lies in shells that aren't named, such as most elements' outer s, or in no orbital, as between the atoms. Most metals' empty p shells aren't projected on, so their neighbours' counts and shares take in part of that weight.", "The d shell of Pu is wide enough to take in part of the neighbours' states, so its weight in the filled states and at the Fermi level can be too high.", "The remaining notes are on the crystal's structure and ground state.", "A partly filled 5f shell has several states in r²SCAN, and a calculation can end in one that is up to 0.1 eV per atom above the lowest, with another gap and another ranking of the magnetic orders. In our tests, r²SCAN's volumes for metals with moments on plutonium ran from 6% too small to 10% too large.", "The ground state's moments on plutonium are the spins alone, without the orbital moments that spin–orbit coupling brings. The real moments on plutonium, and their order, may be quite different, and in many such metals they vanish.", "DFT can miss strong correlation in the 5f bands of plutonium, so the real states at the Fermi level may be quite different.", "r²SCAN can give a metal moments that are too large, or that the real one lacks, and can choose the wrong order."], "caution": "The crystal's structure or ground state is in some doubt; see the notes after the results.", "structure": {"origin_choice": 2, "cell": {"a": 7.092}, "sites": [["Pu", "8a", 0.125, 0.125, 0.125], ["Ni", "16d", 0.5, 0.5, 0.5]], "relaxed_in": "r²SCAN", "starting_structure": "a measured one from the Crystallography Open Database"}, "values": {"filled_shells": {"Pu 6d": {"electrons_per_atom": 2.7, "centre_eV": -2.99, "lower_mark_eV": -4.9, "upper_mark_eV": -0.8}, "Pu 5f": {"electrons_per_atom": 5.4, "centre_eV": -1.17, "lower_mark_eV": -2.5, "upper_mark_eV": -0.3}, "Ni 3d": {"electrons_per_atom": 8.8, "centre_eV": -1.97, "lower_mark_eV": -3.3, "upper_mark_eV": -0.7}}, "states_at_the_fermi_level_per_eV_per_atom": 0.51, "mean_states_per_eV_per_atom_in_ranges_from_the_fermi_level": {"−1.5 to 0 eV": 2.37, "−0.3 to 0 eV": 1.51, "0 to 0.3 eV": 0.77, "0 to 1.5 eV": 1.06}, "shares_at_the_fermi_level_percent": {"Ni 3d": 42, "Pu 5f": 37, "Pu 6d": 13, "the rest": 8}, "states_at_the_fermi_level_per_eV_per_atom_of_its_element": {"Pu 6d": 0.2, "Pu 5f": 0.56, "Ni 3d": 0.32}}, "ground_state": {"method": "r²SCAN", "program": "our DFT code", "energy_above_hull_meV_per_atom": 0, "magnetic_order": "antiferromagnetic"}, "notes_on_the_results": {"notes": ["Within 1.5 eV of the Fermi level the density of states, per eV and atom and averaged over about 0.1 eV, is highest (3.29) at −1.00 eV. It stays above half of that from −2.88 to −0.58 eV, which reaches beyond those 1.5 eV. Within 1.5 eV of the Fermi level it is lowest (0.46) at +0.05 eV.", "The remaining notes are on the crystal's structure and ground state.", "Learned potentials relaxed some other structures of this formula and put them higher, and DFT didn't calculate them, so one may still be lower.", "Relaxing the crystal in its magnetic order failed or led to another order, so its structure is not its own minimum.", "Spin–orbit coupling takes the ground state's density of states at the Fermi level from 0.51 to 0.80 per eV per atom. So large a change may come from a sharp peak, and is then unreliable."]}, "run_times": {"this_property": ["Our DFT code, r²SCAN single point with density of states (12 atoms, 245 k-points, 1,690-point k-mesh for the density of states, spin-polarised): 80 s on 16 vCPUs (AMD EPYC)."]}}